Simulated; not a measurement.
{"formula": "Ti2AlC", "space_group": "P6_3/mmc", "property": "sound speeds, the Debye temperature, and rough estimates of the thermal conductivity", "method": {"name": "Christoffel's equation for sound, starting from the crystal as relaxed in LDA", "program": "dft", "run_in": "LDA", "by_quantity": ["Debye temperature, longitudinal speed of sound, transverse speed of sound: LDA, from the elastic constants"], "in_general": "The elastic constants, from strained cells in the ground state's own method, give the speeds and the Debye temperature. Cahill's model gives the conductivity of a glass, and Slack's formula a rough one for the crystal, with no scattering calculated and the anharmonicity guessed from Poisson's ratio. In our test on 51 measured crystals, with r²SCAN's elastic constants, Slack's was typically off by a factor of 2.6, either way. The ground state's own program gives the stresses. Our own scripts fit the elastic constants to them, and apply the published formulas."}, "structure": {"cell": {"a": 3.015, "c": 13.511}, "sites": [["Ti", "4f", "1/3", "2/3", 0.5835], ["Al", "2c", "1/3", "2/3", 0.25], ["C", "2a", 0, 0, 0]], "relaxed_in": "LDA", "starting_structure": "a calculated one from the Materials Project"}, "values": {"longitudinal_sound_speed_of_a_polycrystal_in_km/s": 8.69, "shear_sound_speed_of_a_polycrystal_in_km/s": 5.42, "Debye_mean_of_the_sound_speeds_in_km/s": 5.97, "highest_sound_speed_in_any_direction_in_km/s": 8.89, "lowest_sound_speed_in_any_direction_in_km/s": 5.32, "acoustic_impedance_of_a_polycrystal_in_MRayl": 36.6, "Debye_temperature_from_the_elastic_constants_in_K": 750, "least_lattice_thermal_conductivity_at_300_K_by_Cahill's_model_in_W/(m_K)": 1.41, "lattice_thermal_conductivity_at_300_K_by_Slack's_formula_in_W/(m_K)": null}, "notes_on_the_results": {"notes": ["Sound, from the elastic constants by the DFT code's LDA: in a polycrystal 8.69 km/s lengthwise and 5.42 in shear, from a bulk modulus of 153 GPa, a shear modulus of 124 GPa and a density of 4.21 g/cm³. Its acoustic impedance is 36.6 MRayl.", "The three waves' speeds in km/s are 8.89, 5.58 and 5.32 along a; 8.35, 5.32 and 5.32 along c. Over all directions they range from 5.32 to 8.89.", "Debye temperature: 750 K, from a mean speed of 5.97 km/s, which is over the single crystal's directions and weights the slowest waves most.", "Cahill's model gives 1.41 W/(m K) at 300 K for the conductivity that its lattice would have as a glass, which is roughly the least that it could have.", "In LDA it is a metal, whose electrons carry and scatter heat, so Slack's estimate is left out."]}, "run_times": {"this_calculation": ["LDA relaxation in a fixed cell for the elastic constants, 4 runs (8 atoms, 2,420 k-points): from 9 s (3 steps) to 38 s (4 steps) on 16 vCPUs, summing to 96 s."]}}